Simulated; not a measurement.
{"formula": "DyVO4", "space_group": "I4_1/a", "property": "dielectric response", "method": {"name": "r²SCAN perturbation theory, at 0 K", "program": "our DFT code", "known_error": "In our tests against measurements, in r²SCAN, electronic permittivities under 5, in transition metals' compounds, were typically 10% off (4 crystals), and static ones under 20 were 4% off (85, mostly measured at room temperature); in oxides with 4f in the core, three electronic ones were within 7% and four static ones under 30 were 1 to 22% off."}, "notes": ["The indices and the reflectance, at normal incidence, hold well below the gap and above the vibrations, and the polarisability is by Clausius and Mossotti's relation. A single permittivity is a mean over directions, and the single index and the reflectance follow from the mean electronic permittivity. The principal indices are listed lowest first, and the birefringence is their spread.", "Tensors have x along a and y in the plane of a and b, and a Born tensor is that of the atom at its site's listed position, with a row for each direction of the field.", "The listed frequencies are harmonic, at Γ and transverse, with each degenerate set given once. Stability away from Γ wasn't calculated.", "The remaining notes are on the crystal's structure and ground state.", "Dy is calculated as trivalent, with its 4f electrons held in the core, so their moment and levels are left out. Its PAW file is pslibrary's, regenerated with an added f projector that was set by agreement with VASP.", "The gap in r²SCAN is usually too narrow, but the 4f levels that are left out, above all Pr's and Tb's, can really lie inside a wide gap, and make the real one narrower still."], "structure": {"origin_choice": 2, "cell": {"a": 5.02, "c": 11.179}, "sites": [["Dy", "4a", 0, 0.25, 0.125], ["V", "4b", 0, 0.25, 0.625], ["O", "16f", 0.145, 0.0039, 0.2945]], "relaxed_in": "r²SCAN", "starting_structure": "a calculated one from the Open Quantum Materials Database"}, "values": {"static_permittivity": 15.3, "electronic_permittivity": 4.64, "ionic_permittivity": 10.7, "refractive_index": 2.15, "principal_refractive_indices": [2.088, 2.186, 2.186], "birefringence": 0.098, "reflectance_below_the_gap": 0.134, "electronic_polarisability_Å3_per_formula_unit": 9.22, "static_permittivity_tensor": [[17.1, 0, 0], [0, 17.1, 0], [0, 0, 11.7]], "electronic_permittivity_tensor": [[4.78, 0, 0], [0, 4.78, 0], [0, 0, 4.36]], "born_charges_e": [{"site": "Dy", "mean": 4.52, "tensor": [[4.65, 0.19, 0], [-0.19, 4.65, 0], [0, 0, 4.26]]}, {"site": "V", "mean": 4.4, "tensor": [[4.6, -0.31, 0], [0.31, 4.6, 0], [0, 0, 4.02]]}, {"site": "O", "mean": -2.23, "tensor": [[-1.86, -0.95, 0.39], [-1.01, -2.76, 0.92], [0.29, 0.94, -2.07]]}], "infrared_active_frequencies_cm-1": [162, 180, 223, 274, 366, 482, 739, 750], "permittivity_that_each_adds": [5.0, 1.14, 1.24, 0.66, 0.53, 0.12, 0.54, 1.44], "other_optical_frequencies_cm-1": [117, 141, 186, 204, 250, 317, 325, 353, 376, 426, 441, 503, 761, 819, 833, 850], "highest_polar_longitudinal_frequency_cm-1": 920}, "measured": ["Measured: highest zone-centre phonon 825 cm⁻¹ (Raman)."], "ground_state": {"method": "r²SCAN", "program": "our DFT code", "energy_above_hull_meV_per_atom": 22, "magnetic_order_without_4f_moments": "none"}, "notes_on_the_results": {"notes": ["Of the 10.7 that the ions add to the mean permittivity, 5.00 comes from the vibration at 162 cm⁻¹ (kinetic energy 68% O and 26% Dy), 1.44 from that at 750 cm⁻¹ (63% O and 37% V) and 1.24 from that at 223 cm⁻¹ (61% O, 24% V and 15% Dy). The polar vibrations' mean frequency, weighted by what each adds and taken over inverse squares, is 200 cm⁻¹.", "The lowest optical vibration's kinetic energy is 95% Dy, and the highest one's 100% O.", "The structure's symmetry forbids piezoelectricity.", "The remaining notes are on the crystal's structure and ground state.", "The crystal lies 22 meV per atom above another structure of this formula, a measured one (COD 1526060) in space group I4_1/amd."]}, "run_times": {"this_property": ["Our DFT code, r²SCAN DFPT Γ-point phonons, permittivity and Born charges with their ground state (12 atoms, 75 k-points): 8.7 min on 4 vCPUs (Intel Xeon 6975P-C)."]}}